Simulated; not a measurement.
{"formula": "Ba4MnAs4", "space_group": "P4_2/nmc", "property": "Bader charges", "method": {"name": "r²SCAN+rVV10, with Bader's analysis of the density", "program": "our DFT code", "known_error": "In our tests on over 100 crystals, our DFT code's and VASP's mean charges of an element differed by 0.01 e in the median, and by about 0.3 e at most, in perchlorates, where our DFT code's match a calculation with all the electrons."}, "notes": ["A Bader charge is not an oxidation state: in a salt it's usually smaller, and in an alloy it also counts how the atoms share the space.", "Our own script averages the atoms' charges, and gives any maximum of the density on a bond between two like atoms of a non-metal or metalloid to those atoms.", "Electrons between the atoms, as in an electride, count as an atom's unless the density has a maximum there.", "The remaining notes are on the crystal's structure and ground state.", "r²SCAN+rVV10 can give a metal moments that are too large, or that the real one lacks, and can choose the wrong order."], "values": {"mean_charges_e": {"Ba": 1.31, "Mn": 0.72, "As": -1.49}, "mean_basin_volumes_Å3": {"Ba": 30.1, "Mn": 13.4, "As": 41.6}}, "structure": {"origin_choice": 2, "cell": {"a": 9.387, "c": 6.811}, "sites": [["Ba", "8g", 0.25, 0.0207, 0.5709], ["Mn", "2a", 0.75, 0.25, 0.75], ["As", "8g", 0.25, 0.529, 0.0598]], "relaxed_in": "r²SCAN+rVV10", "starting_structure": "a calculated one from the Alexandria database"}, "ground_state": {"method": "r²SCAN+rVV10", "program": "our DFT code", "energy_above_hull_meV_per_atom": 106, "magnetic_order": "ferromagnetic"}, "run_times": {"this_property": ["Our DFT code, r²SCAN+rVV10 single point with Bader charges (18 atoms, 256 k-points, spin-polarised): 94 s on 16 vCPUs (Intel Xeon)."]}}